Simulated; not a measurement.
{"formula": "Hf4MnIr2", "space_group": "R-3m", "property": "orbital make-up of the electronic states", "method": {"name": "r²SCAN, with Löwdin's projections of the states", "program": "our DFT code", "known_error": "In our tests on 61 crystals, our DFT code and VASP agreed within 0.05 eV on a centre and 1 point on a share nine times in ten, but another choice of orbitals often changes a share by 10 to 60% of itself, and typically moves a centre by 0.1 eV, or by 0.3 for an early metal's d and 0.7 for a metal's p."}, "notes": ["Our DFT code projects the states on free atoms' orbitals, made orthogonal by Löwdin's method, and our own script averages over energy, so counts and shares are approximate.", "A shell's centre is the mean energy of the middle 80% of its filled states, over all its element's atoms, and its marks are the means around their 10% and 90% points. Its count includes its share of the bonds, so a formally empty shell has one too.", "Energies are from the Fermi level, and states are counted down to −12 eV, or −17 for Hf 5d. A shell may have gaps between its marks, so its centre is a mean and needn't be a level. Weight in a distant band can pull a mark far out, and the centre too.", "Densities of states are of both spins, and are converged to about 5%, except beside narrow peaks and in dips. Those at the Fermi level are averaged over about 0.1 eV, so beside a steep edge they take in its tail.", "The rest of the states lies in shells that aren't named, such as most elements' outer s, or in no orbital, as between the atoms. Most metals' empty p shells aren't projected on, so their neighbours' counts and shares take in part of that weight.", "These states are calculated without spin–orbit coupling, which would split Hf 5d and Ir 5d."], "values": {"filled_shells": {"Hf 5d": {"electrons_per_atom": 3.0, "centre_eV": -2.58, "lower_mark_eV": -4.7, "upper_mark_eV": -0.6}, "Mn 3d": {"electrons_per_atom": 6.1, "centre_eV": -1.04, "lower_mark_eV": -2.9, "upper_mark_eV": -0.6}, "Ir 5d": {"electrons_per_atom": 7.9, "centre_eV": -3.65, "lower_mark_eV": -4.5, "upper_mark_eV": -2.2}}, "states_at_the_fermi_level_per_eV_per_atom": 0.56, "mean_states_per_eV_per_atom_in_ranges_from_the_fermi_level": {"−1.5 to 0 eV": 1.17, "−0.3 to 0 eV": 0.58, "0 to 0.3 eV": 0.36, "0 to 1.5 eV": 0.62}, "shares_at_the_fermi_level_percent": {"Hf 5d": 53, "Mn 3d": 13, "Ir 5d": 9, "the rest": 25}, "states_at_the_fermi_level_per_eV_per_atom_of_its_element": {"Hf 5d": 0.51, "Mn 3d": 0.51, "Ir 5d": 0.17}}, "structure": {"cell": {"a": 4.525, "c": 22.096}, "sites": [["Hf", "6c", 0, 0, 0.1251], ["Hf", "6c", 0, 0, 0.376], ["Mn", "3a", 0, 0, 0], ["Ir", "6c", 0, 0, 0.2505]], "relaxed_in": "r²SCAN", "starting_structure": "a calculated one from the Alexandria database"}, "ground_state": {"method": "r²SCAN", "program": "our DFT code", "energy_above_hull_meV_per_atom": 58, "magnetic_order": "none"}, "notes_on_the_results": {"notes": ["Within 1.5 eV of the Fermi level the density of states, per eV and atom and averaged over about 0.1 eV, is highest (2.33) at −0.95 eV. It stays above half of that from −1.28 to −0.68 eV. Within 1.5 eV of the Fermi level it is lowest (0.14) at +0.35 eV."]}, "run_times": {"this_property": ["Our DFT code, r²SCAN single point with density of states (7 atoms, 9×9×9 k-mesh, 17×17×17 k-mesh for the density of states): 31 s on 16 vCPUs (AMD EPYC)."]}}